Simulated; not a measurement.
{"formula": "CoNi5Pt6", "space_group": "Immm", "property": "relaxed structure and formation energy", "method": {"name": "r²SCAN", "program": "dft", "known_error": "On magnetic metals in our tests, it missed measured formation enthalpies by 0.08 eV per atom and volumes by 2% on average. Its competing phases and elements may have used any of our builds. Put on one zero, their energies agreed within 0.13 meV per atom in nine of ten, but about one magnetic run in fifty ended in another state."}, "notes": ["A learned potential took the relaxation's first steps, and DFT finished it. No distortion of lower symmetry was looked for, except any that an order of spins or orbitals brings, so the crystal may be unstable against one.", "The values with spin–orbit coupling rest on a further run, with no atom moved and the spins started along c. All the others leave it out.", "The hull is built from a list of measured and predicted phases of these elements, in the same method. Most of those were relaxed by a learned potential and then loosely by DFT, which in a few left the potential's cell as it was.", "In our tests the cohesive energies of 22 transition metals missed by 0.4 eV per atom on average, and a compound carries its elements' errors in proportion.", "The states at the Fermi level are averaged over about 0.1 eV.", "A label such as Ni1 counts that element's sites, in the structure's order.", "The formation energy is relative to ferromagnetic fcc Co (lower in r²SCAN than its usual form), ferromagnetic fcc Ni and fcc Pt.", "r²SCAN puts the magnetic metals Cr, Fe and Co too low in energy beside many of their compounds, so one that has been made can seem unstable, most of all where that element is among its competing phases. In our tests, the formation energies of CoSb, Co₂P, Zr₂Co, HfCo₂, FeGe, FeSi and Cr₃Si lay about 0.1 to 0.2 eV per atom above measured ones, but those of Pt's alloys with Cr or Fe (CrPt₃, FePt, FePt₃ and Fe₃Pt) lay about as far below.", "r²SCAN can give a metal moments that are too large, or that the real one lacks, and can choose the wrong order."], "caution": "Some of these results are doubtful; see the notes after them.", "structure": {"cell": {"a": 3.827, "b": 7.194, "c": 11.484}, "sites": [["Co", "2a", 0, 0, 0], ["Ni", "2d", 0.5, 0, 0.5], ["Ni", "4i", 0, 0, 0.3326], ["Ni", "4j", 0.5, 0, 0.1631], ["Pt", "4h", 0, 0.2469, 0.5], ["Pt", "8l", 0, 0.2514, 0.1671]], "relaxed_in": "r²SCAN", "before_relaxation": {"source": "a calculated one from the Alexandria database", "space_group": "Immm", "cell": {"a": 3.846, "b": 7.304, "c": 11.521}, "sites": [["Co", "2a", 0, 0, 0], ["Ni", "2d", 0.5, 0, 0.5], ["Ni", "4i", 0, 0, 0.3341], ["Ni", "4j", 0.5, 0, 0.1639], ["Pt", "4h", 0, 0.25, 0.5], ["Pt", "8l", 0, 0.25, 0.1668]]}}, "values": {"formation_energy_eV_per_atom": -0.136, "energy_above_hull_meV_per_atom": 0, "cohesive_energy_eV_per_atom": 5.31, "band_gap_eV": 0.0, "states_at_fermi_level_per_eV_per_atom": 0.91, "unenhanced_sommerfeld_coefficient_mJ_per_K2_per_mol_of_atoms": 2.15, "density_g_per_cm3": 16.0, "volume_Å3_per_atom": 13.18, "magnetic_order": "ferromagnetic", "kind_of_order_is_decided_in_this_method": true, "net_moment_μB_per_formula_unit": 9.01, "formation_energy_with_spin_orbit_eV_per_atom": -0.127, "band_gap_with_spin_orbit_eV": 0.0, "states_at_fermi_level_with_spin_orbit_per_eV_per_atom": 0.94, "dimensions_of_bonding": 3, "is_polar": false, "nearest_neighbours_Å": {"Ni–Pt": 2.61, "Co–Pt": 2.64}, "neighbours": {"Co": "8 Pt at 2.64 Å and 4 Ni at 2.68 Å [cuboctahedron]", "Ni1": "8 Pt (4 at 2.61 and 4 at 2.62 Å) and 4 Ni at 2.71 Å [cuboctahedron]", "Ni2": "8 Pt at 2.62 Å and 4 Ni (2 at 2.71 and 2 at 2.73 Å) [cuboctahedron]", "Ni3": "8 Pt (2 at 2.61, 4 at 2.63 and 2 at 2.65 Å), 2 Co at 2.68 Å and 2 Ni at 2.73 Å [cuboctahedron]", "Pt1": "6 Ni (4 at 2.61 and 2 at 2.62 Å), 2 Co at 2.64 Å and 4 Pt at 2.71 Å [cuboctahedron]", "Pt2": "7 Ni (4 at 2.62, 2 at 2.63 and 1 at 2.65 Å), 1 Co at 2.64 Å and 4 Pt (2 at 2.70 and 2 at 2.71 Å) [cuboctahedron]"}, "shortest_distances_of_other_pairs_Å": {"Co–Co": 3.83}, "lowest_mixture_of_other_formulas": [{"formula": "NiPt", "space_group": "P4/mmm", "share_of_atoms": 0.583, "formation_energy_eV_per_atom": -0.132, "structure_is_from": "the Materials Project"}, {"formula": "Co2Ni3Pt5", "space_group": "C2/m", "share_of_atoms": 0.417, "formation_energy_eV_per_atom": -0.14, "structure_is_from": "Alexandria"}], "energy_above_that_mixture_meV_per_atom": -1}, "notes_on_the_results": {"notes": ["Another structure of this formula, one from Alexandria in space group Cmmm, lies 1 meV per atom above the crystal, which counts as a tie, and has nearly the same volume."]}, "run_times": {"relaxation_and_ground_state": ["The learned potential PET-OMat, first guess at the structure, which DFT may not use (12 atoms): 10 s on 4 vCPUs (AMD EPYC).", "r²SCAN single point, 2 runs (12 atoms): 8 s (300 k-points, light settings) and 11 s (72 k-points, spin-polarised) on 4 vCPUs (AMD EPYC).", "r²SCAN single point, 35 runs (spin-polarised): from 8 s (12 atoms, 300 k-points, light settings) to 3.6 min (24 atoms, 180 k-points, light settings) on 16 vCPUs, summing to 23 min.", "r²SCAN relaxation, 4 runs (spin-polarised): from 14 s (12 atoms, 288 k-points, 5 steps) to 39 s (24 atoms, 120 k-points, 5 steps) on 16 vCPUs (AMD EPYC), summing to 1.8 min.", "r²SCAN single point with band energies (12 atoms, 540 k-points, bands at 233 k-points, spin-polarised): 50 s on 16 vCPUs (AMD EPYC).", "r²SCAN single point with density of states (12 atoms, 135 k-points, 1,080-point k-mesh for the density of states, spin-polarised): 22 s on 16 vCPUs (AMD EPYC).", "r²SCAN+SOC single point with density of states (12 atoms, 135 k-points, 1,080-point k-mesh for the density of states): 53 s on 16 vCPUs (AMD EPYC).", "Together these used 7.1 vCPU-hours."]}}